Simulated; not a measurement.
{"formula": "Ag2AuSb", "space_group": "I4/mmm", "property": "Bader charges", "method": {"name": "r²SCAN, with Bader's analysis of the density", "program": "our DFT code", "known_error": "In our tests on over 100 crystals, our DFT code's and VASP's mean charges of an element differed by 0.01 e in the median, and by about 0.3 e at most, in perchlorates, where our DFT code's match a calculation with all the electrons."}, "notes": ["A Bader charge is not an oxidation state: in a salt it's usually smaller, and in an alloy it also counts how the atoms share the space.", "Our own script averages the atoms' charges, and gives any maximum of the density on a bond between two like atoms of a non-metal or metalloid to those atoms.", "Electrons between the atoms, as in an electride, count as an atom's unless the density has a maximum there.", "The values leave out spin–orbit coupling."], "values": {"mean_charges_e": {"Ag": 0.11, "Au": -0.46, "Sb": 0.24}, "mean_basin_volumes_Å3": {"Ag": 17.4, "Au": 21.2, "Sb": 21.6}}, "structure": {"cell": {"a": 4.193, "c": 8.833}, "sites": [["Ag", "4d", 0, 0.5, 0.25], ["Au", "2a", 0, 0, 0], ["Sb", "2b", 0, 0, 0.5]], "relaxed_in": "r²SCAN", "starting_structure": "a calculated one from the Alexandria database"}, "ground_state": {"method": "r²SCAN", "program": "our DFT code", "energy_above_hull_meV_per_atom": 102, "magnetic_order": "none"}, "run_times": {"this_property": ["Our DFT code, r²SCAN single point with Bader charges (4 atoms, 3,200 k-points): 13 s on 4 vCPUs (AMD EPYC)."]}}